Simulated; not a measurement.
{"series": "Ti(CH3)CpCl2* (Cp is cyclopentadienyl, C5H5), on the clean faces of conductors", "what_changes": "the face", "about": "These values are gathered from the members' own records, and the series may have further members that aren't given here. A pair of members is compared in the methods that have both. The methods disagree on it if two put it in opposite orders, each by more than any stated margin, and it's otherwise too close to tell if one is within that margin. Signs are counted likewise. A percentage is null where the mean size is within the margin. Agreement between methods doesn't show that they're right.", "quantities": [{"quantity": "the energy of Ti(solid) + 6 CH4(g) + 2 HCl(g) → Ti(CH3)CpCl2* + 9 H2(g), in eV", "methods_and_checks": ["Plane-wave PAW DFT. rev-vdW-DF2 made the structures and vibrations, from starts that learned potentials proposed, and r²SCAN+rVV10, optB88-vdW and RPBE are single points on those structures. optB88-vdW is close kin to rev-vdW-DF2, so their agreement shows little, and RPBE has no dispersion, so it binds large fragments too weakly. A star marks what is adsorbed. Each fragment is alone in its cell on a clean face, where a film that grows is crowded and rough. Energies are electronic, with no zero-point energy unless they say so. Against 9 binding energies of H, O and small molecules on Ru, Rh and Ir, derived from measurements, the mean absolute error was 0.33 eV (29% of the mean size) in rev-vdW-DF2, 0.49 (43%) in r²SCAN+rVV10, 0.33 (29%) in optB88-vdW and 0.29 (25%) in RPBE. In rev-vdW-DF2, all of them were too strong. RPBE's error is mostly that of NH₃ and two alkanes, which it binds too weakly or not at all. In rev-vdW-DF2, 7 differences between them of over 0.2 eV (0.61 on average) were 25% off, and 100% had the right sign. So rev-vdW-DF2 missed our pass mark (0.2 eV and 25%, with differences under 50% off and 85% right in sign). Trends between faces are barely tested. No measured case had a halogen, a precursor or a large ligand, or was on Mo or a compound. In all 26 whole reactions that were checked against tabulated enthalpies (of metal halides, carbonyls and RuO₄), all four methods put the way from the gaseous precursor to the film too far uphill, by a mean 1.6 to 1.9 eV a molecule (47% to 57% of the mean size). Their spread doesn't show this error, and how it's shared among the steps is unknown."], "members": [{"member": "Al₃Ti(110)", "rev-vdW-DF2": 1.94, "r²SCAN+rVV10": 2.45, "optB88-vdW": 1.7, "RPBE": 4.49}, {"member": "γ-TiAl(110)", "rev-vdW-DF2": 1.84, "r²SCAN+rVV10": 2.29, "optB88-vdW": 1.58, "RPBE": 4.27}], "agreement": {"margin": 0.05, "all methods but RPBE": {"on_each_member's_sign": {"agree": 2, "disagree": 0}, "on_each_pair's_order": {"agree": 1, "disagree": 0}}, "all methods": {"on_each_member's_sign": {"agree": 2, "disagree": 0}, "on_each_pair's_order": {"agree": 1, "disagree": 0}}, "r²SCAN+rVV10 against rev-vdW-DF2": {"on_each_member's_sign": {"agree": 2, "disagree": 0}, "on_each_pair's_order": {"agree": 1, "disagree": 0}, "mean_difference": 0.48, "mean_absolute_difference_as_percent_of_the_mean_size": 25.4, "mean_absolute_difference_in_changes_between_members_as_percent_of_their_mean_size": 60.0}, "optB88-vdW against rev-vdW-DF2": {"on_each_member's_sign": {"agree": 2, "disagree": 0}, "on_each_pair's_order": {"agree": 1, "disagree": 0}, "mean_difference": -0.25, "mean_absolute_difference_as_percent_of_the_mean_size": 13.2, "mean_absolute_difference_in_changes_between_members_as_percent_of_their_mean_size": 20.0}, "RPBE against rev-vdW-DF2": {"on_each_member's_sign": {"agree": 2, "disagree": 0}, "on_each_pair's_order": {"agree": 1, "disagree": 0}, "mean_difference": 2.49, "mean_absolute_difference_as_percent_of_the_mean_size": 131.7, "mean_absolute_difference_in_changes_between_members_as_percent_of_their_mean_size": 120.0}}}]}